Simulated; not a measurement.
{"formula": "CsPbI3", "space_group": "Pnma", "property": "refractive index and optical absorption", "method": {"name": "r²SCAN+rVV10 by independent particles, moved to HSE06's gap, without excitons, local fields, phonons or spin–orbit coupling", "program": "dft", "known_error": "In our tests on 54 crystals with direct gaps over 1.2 eV, it missed the refractive index measured below the gap by 3% on average, while Abbe numbers were about a quarter too high, and absorption near the edge was often only half the measured."}, "notes": ["If p, d or f levels of Pb and I form a band edge, spin–orbit coupling mixes them, which can shrink the spread between polarisations.", "The onsets share the error of HSE06's gap. In our tests on 56 compounds of Tl, Pb or Bi, HSE06 without spin–orbit coupling missed the measured gap by 0.5 eV on average, and was usually too wide.", "If this is a halide perovskite, its gap with the coupling is far too narrow: in our tests by 0.5 eV with germanium, and in static cubic cells by 1.1 to 2.1 with tin and 1.5 with lead.", "Coordinates of k are in the reciprocal axes of the conventional cell.", "The remaining notes are on the crystal's structure and ground state.", "Without spin–orbit coupling, the gap in r²SCAN+rVV10 of a halide of Tl or Pb is typically about 10% too narrow.", "With spin–orbit coupling a gap in r²SCAN+rVV10 is usually too narrow, so it needn't be nearer the real one than the gap without."], "caution": "Some of these results are doubtful; see the notes after them.", "structure": {"cell": {"a": 10.448, "b": 4.789, "c": 17.746}, "sites": [["Cs", "4c", 0.0836, 0.25, 0.1715], ["Pb", "4c", 0.3396, 0.25, 0.9391], ["I", "4c", 0.1999, 0.25, 0.7862], ["I", "4c", 0.3385, 0.25, 0.5022], ["I", "4c", 0.4669, 0.25, 0.1142]], "relaxed_in": "r²SCAN+rVV10", "starting_structure": "a measured one from the Crystallography Open Database"}, "values": {"refractive_index_at_long_wavelengths": 2.2, "electronic_permittivity": 4.82, "refractive_index_at_589_nm": 2.33, "refractive_index_at_589_nm_by_polarisation": {"along a": 2.3, "along b": 2.37, "along c": 2.32}, "birefringence_at_long_wavelengths": 0.057, "birefringence_at_589_nm": 0.075, "abbe_number": 12, "onset_of_direct_absorption_at_1_per_μm_eV": 3.29, "onset_above_band_gap_eV": 0.09, "onset_of_direct_absorption_at_10_per_μm_eV": 3.94, "direct_absorption_at_589_nm_per_μm": 0, "efficiency_of_an_ideal_solar_cell_0.5_μm_thick_by_direct_absorption_percent": 2.2}, "measured": ["Measured on CsPbI3 (phase not stated): refractive index 2.46 (at 435 nm)."], "ground_state": {"method": "r²SCAN+rVV10", "program": "dft", "energy_above_hull_meV_per_atom": 0, "magnetic_order": "none"}, "notes_on_the_results": {"notes": ["Every transition is moved up by 0.38 eV, which makes the least direct gap 3.25 eV, as in HSE06. The band gap in HSE06 is 3.20 eV, and without phonons nothing is absorbed between the two.", "The transition across r²SCAN+rVV10's least direct gap, at a point near k = (0.39, 0, 0), is allowed: its Kane energy 2|p|²/m is 1.04 eV, as a mean over polarisations (2.3 along a, 0.00 along b and 0.79 along c). That is summed over the 2 transitions within about 0.03 eV of the lowest.", "Some polarisation reaches 1 per μm at 3.27 eV, and at 3.48 eV all of them do, a spread of 0.21 eV. By axis, it is first reached at 3.27 eV along a, 3.48 eV along b and 3.30 eV along c.", "Up to 10 eV, the mean ε₂, smoothed by 0.1 eV, has peaks of 10 at 4.9 eV and 4.4 at 8.0 eV.", "Spin–orbit coupling, which is left out, narrows the least direct gap by 0.72 eV, and may move the onsets by as much. The Abbe number would be lower, with the edge so near to blue light. A solar cell's efficiency could be far from this one.", "The remaining notes are on the crystal's structure and ground state.", "Another structure of this formula, a measured one (COD 4127359) in space group Pnma too but with its atoms arranged differently, lies 26 meV per atom above the crystal.", "The ground state's band edges weren't searched for again with spin–orbit coupling, so its gap with that may be too wide."]}, "run_times": {"this_property": ["HSE06 single point with band energies (20 atoms, 10 k-points, bands at 9 k-points): 33 s on 32 vCPUs (AMD EPYC).", "r²SCAN+rVV10 single point with independent-particle optics (20 atoms, 20 k-points, 145 empty bands, k·p interpolation between the k-points): 11 min on 16 vCPUs (Intel Xeon).", "r²SCAN+rVV10 single point with independent-particle optics (20 atoms, 20 k-points, 1 k-point for the optics, 55 empty bands): 78 s on 4 vCPUs (AMD EPYC).", "Together these used 3.2 vCPU-hours."]}}